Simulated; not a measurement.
{"step": "Ru(C6H6)(tmm)* → Ru(tmm)* + C6H6*", "covered_by": "NH*, 12 in the cell, or 7.5 a nm²", "abbreviations": {"tmm": "trimethylenemethane, C4H6", "C6H6": "benzene, C6H6"}, "face": "Ru(0001)", "about": "Part of a network of reactions for the thermal atomic layer deposition of Ru on itself. The slab was cut from the crystal at rev-vdW-DF2's lattice (a = 2.711, c = 4.276 Å), and is 6.4 Å thick, with its lowest 50% of atoms held. In rev-vdW-DF2's tests of this slab with Cl, CO and an adatom, a finer k-mesh than the energies' moved an energy of adsorption by up to 0.01 eV (0.5%), a wider cell (where the site was the same) by 0.01 eV (0.6%), and more held layers by 0.07 eV (3.3%), where the percentages are of those energies' mean size.", "method": "Plane-wave PAW DFT in our DFT code. rev-vdW-DF2 made the structures and vibrations, from starts that learned potentials proposed, and r²SCAN+rVV10, optB88-vdW and RPBE are single points on those structures. optB88-vdW is close kin to rev-vdW-DF2, so their agreement shows little. RPBE has no dispersion, so it binds large fragments too weakly, to the slab and to each other. A star marks what is adsorbed. Energies are electronic, with no zero-point energy unless they say so. PET-MAD ran with D3 dispersion. The slab is Ru100, with its lowest 50 atoms held, in a cell of 1.59 nm² by 27.5 Å, with a dipole correction. Its k-mesh is 2×2 shifted for structures and 3×3 shifted for energies, which are extrapolated from a Gaussian smearing of 0.2 eV. Each energy had a search for lower electronic states. rev-vdW-DF2's also tested for a magnet, and the other methods have spin only where it found one. In a bond or a structure the slab's atoms are marked (s) and the layer's (l), and z is from the slab's highest atom under the layer alone. Atoms count as bonded within 1.22 times the sum of their covalent radii plus 0.1 Å, and hollows of different stacking aren't told apart. Wavenumbers are with the slab held still, so by the reduced mass the stretch of a bond to one of its atoms is too low, by up to about half where that atom is much the lighter. The layer is held still too, so the stretch of a heavy atom's bond to one of its light atoms can be several times too low. The layer's copies are spectators, and whatever the equation names is added to them. Every structure has that same count, which stay whole on the slab but are arranged anew, and its energy is taken against the layer alone, as its own search arranged it, which needn't be the lowest way. What is added can squeeze the spectators into the rest of a small cell, which can cost more than on a wide face at this coverage. Only a metal atom that is added, bare or in a complex, may bond to spectators, and not if one of its ligands is their like. Any other bond to one counts as another species, and so as another step. Whether such a layer would form, or last at a process's temperature, isn't tested here. Each reactant and product is at its lowest found, in a cell of its own with the whole layer. But Ru(C6H6)(tmm)* was sought by landing the free molecule, so a lower form may lie behind a barrier. A path may pass through such a form, and the values still count from the given one.", "the_layer_alone_in_rev-vdW-DF2": {"copies_by_their_bonds": {"N to 3 Ru": 12}}, "search": "The learned potential PET-MAD began 64 scans, tried tops in 272 further arrangements of the spectators, and refined the lowest. DFT tried 4 of its lowest paths, and a lower one may exist. Moves between sites, of the spectators too, are taken to be faster than the step.", "known_errors": ["Against 15 barriers of small molecules on Ru, Rh, Ir and NiAl, derived from measurements (three are those of functionals that match molecular beams, one of them RPBE), the mean absolute error was 0.41 eV (46% of the mean size) in rev-vdW-DF2, 0.50 (55%) in r²SCAN+rVV10, 0.35 (39%) in optB88-vdW and 0.16 (18%) in RPBE. On average rev-vdW-DF2 put the 7 from the gas 0.56 eV (77%) too low, the 5 splittings on the surface 0.29 eV (31%) too low and the 3 recombinations 0.28 eV (22%) too high. In rev-vdW-DF2, 29 differences between them of over 0.2 eV (0.87 on average) were 58% off, and 86% had the right sign. So rev-vdW-DF2 missed our pass mark (0.2 eV and 25%, with differences under 50% off and 85% right in sign). RPBE met it. Trends between faces are barely tested. No measured case had a halogen, a precursor or a large ligand, or was on Mo or a silicide.", "In all 26 whole reactions that were checked against tabulated enthalpies (of metal halides, carbonyls and RuO₄), all four methods put the way from the gaseous precursor to the film too far uphill, by a mean 1.6 to 1.9 eV a molecule (47% to 57% of the mean size). Their spread doesn't show this error, and how it's shared among the steps is unknown.", "That check is of clean faces. Among spectators only two values were checked, water's binding among O on Ru and CO's barrier to burning among O on Rh (with 0.44 of a layer, against the measured 0.5), and the mean absolute error was 0.18 eV (20% of the mean size) in rev-vdW-DF2, 0.33 (37%) in r²SCAN+rVV10, 0.18 (21%) in optB88-vdW and 0.27 (30%) in RPBE. These are too few for a pass.", "A lower arrangement may exist. A fragment that is no step's reactant has seldom had such a start.", "Of 161 random states and tops on covered faces, a search twice as long from another seed found one lower by over 0.1 eV for 29 (18%), by 1.12 eV at most, and only a higher one for 25. It found one for 1 of the 2 that had none.", "In 14 random cases with no spin in the narrower cells, VASP's r²SCAN+rVV10 gave the saddles' heights over their two ends within 0.008 eV of this program's on average (1.0% of their mean size), and 0.04 eV at worst."], "outcome": "On the lowest proposed path DFT couldn't converge this step's saddle, so the barrier is only an estimate, which may be too high or too low. The top is no stationary point: DFT relaxed it with its reacting coordinates held where PET-MAD's path was highest, and with springs on any other bond within the adsorbate that was about to part. Its distances from the slab were held too, as a first relaxation slid away from that point or was otherwise unsound. ", "in_rev-vdW-DF2": {"apart": {"Ru(C6H6)(tmm)*": "C to 1 Ru (×6)"}, "at_the_top": {"bonds_to_the_slab_Å": {"C12–Ru(s)": [2.36], "C14–Ru(s)": [2.3], "C16–Ru(s)": [2.23], "C18–Ru(s)": [2.38], "C20–Ru(s)": [2.26], "C22–Ru(s)": [2.32]}, "own_bonds_Å": {"Ru1–C2": 2.1, "Ru1–C5": 2.02, "C2–C5": 1.45, "Ru1–C6": 2.08, "C5–C6": 1.46, "Ru1–C9": 2.13, "C5–C9": 1.45, "Ru1–C12": 2.19, "C12–C14": 1.46, "C14–C16": 1.42, "C16–C18": 1.46, "C18–C20": 1.42, "Ru1–C22": 2.2, "C12–C22": 1.46, "C20–C22": 1.46}, "bader_charge_e": -0.48, "bader_charges_e": {"Ru1": 0.5, "C2": -0.12, "C5": -0.09, "C6": -0.12, "C9": -0.12, "C12": -0.21, "C14": -0.1, "C16": -0.1, "C18": -0.1, "C20": -0.1, "C22": -0.24}, "work_function_eV": {"the_layer_alone": 3.21, "with_it": 3.43}, "wavenumbers_cm-1": "73i 24 33 52 75 84 95 109 149 256 303 346 358 378 402 422 459 468 482 545 549 555 645 698 724 733 739 744 752 763 819 835 855 880 900 915 921 922 927 957 968 999 1003 1054 1101 1114 1267 1287 1306 1324 1345 1364 1396 1422 1423 1429 1444 2894 2971 2990 3003 3011 3050 3055 3066 3077 3080 3091 3118", "to_the_nearest_spectators_Å": ["H21–N(l) 2.41", "H17–N(l) 2.79", "H13–N(l) 2.87"]}}, "notes": ["The clean face's top is no saddle.", "In RPBE the reactant lies above the free molecule at this structure, so barriers and rates from that state mean little there."], "doubts": ["The barrier to getting through the layer from the gas has no estimate here, and may be what limits this step."], "run_times": ["a search for a fragment's layers with the learned potential PET-MAD (162 atoms): 2,599 s on 16 vCPUs (AMD EPYC).", "anneals by molecular dynamics, and relaxations with a learned potential, and not DFT (124 atoms): 93 s on one shared H100.", "relaxations with a learned potential, and not DFT (124 atoms): 1 s on one shared H100.", "rev-vdW-DF2 relaxation of a slab in our DFT code, 4 runs (124 atoms): 105 to 121 s each on 16 vCPUs (AMD EPYC).", "rev-vdW-DF2 single point on a slab in our DFT code, with a search for lower electronic states, 4 runs (124 to 147 atoms): 66 to 4,128 s each on 16 vCPUs (AMD EPYC, Intel Xeon).", "a search for a fragment's poses with the learned potential PET-MAD (123 atoms): 1,322 s on 16 vCPUs (AMD EPYC).", "a search for a step's saddles with the learned potential PET-MAD, 2 runs (123 to 147 atoms): 7,072 to 19,834 s each on 16 vCPUs (AMD EPYC, Intel Xeon).", "a search for a fragment's poses among spectators with the learned potential PET-MAD (147 atoms): 355 s on 16 vCPUs (AMD EPYC).", "rev-vdW-DF2 search for a saddle and its ends in our DFT code, with the learned potential PET-MAD choosing the steps (147 atoms): 20,205 s on 16 vCPUs (AMD EPYC).", "r²SCAN+rVV10 single point on a slab in our DFT code, with a search for lower electronic states, 2 runs (124 to 147 atoms): 358 to 608 s each on 16 vCPUs (AMD EPYC, Intel Xeon).", "optB88-vdW single point on a slab in our DFT code, with a search for lower electronic states, 2 runs (124 to 147 atoms): 111 to 235 s each on 16 vCPUs (AMD EPYC, Intel Xeon).", "RPBE single point on a slab in our DFT code, with a search for lower electronic states, 2 runs (124 to 147 atoms): 78 to 176 s each on 16 vCPUs (AMD EPYC, Intel Xeon).", "rev-vdW-DF2 relaxation of a held top in our DFT code, with the learned potential PET-MAD choosing the steps (147 atoms): 594 s on 16 vCPUs (Intel Xeon).", "rev-vdW-DF2 force constants of an adsorbate by finite differences in our DFT code, 4 runs (147 atoms): 1,794 to 2,303 s each on 16 vCPUs (Intel Xeon)."]}